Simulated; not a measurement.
{"material": "perovskite SrTiO₃ with 1 Hf for Ti in 4 formula units, as a (111) film at +2% biaxial strain", "wanted": "its permittivity, soft modes and gap, as a capacitor's dielectric", "series": ["perovskite SrTiO₃ with 1 Hf for Ti in 4 formula units, as a (hkl) film at +2% biaxial strain: the film's plane changes", "perovskite SrTiO₃ with 1 M for Ti in 4 formula units, as a (111) film at +2% biaxial strain: M changes", "perovskite SrTiO₃ with 1 Hf for Ti in 4 formula units, as a (111) film under biaxial strain: the strain changes"], "method": "Plane-wave PAW DFT in VASP 6.6.1 (a patched build, r10), at 0 K and without spin, in a neutral periodic cell, Sr₄Ti₃HfO₁₂. It has a cutoff of 600 eV, mostly the GW potentials, a correction for Pulay stress, and 16 k-points, moved a quarter of a step off Γ. The learned potential PET-MAD searched for distortions from 33 shaken starts, and PBEsol relaxed its lowest 3 minima and went on from the lowest. Each functional relaxed the atoms and the lattice itself, and went on downhill wherever a vibration at Γ was unstable, alone or with a strain, whose stiffness was taken from the learned potential. So only distortions with this cell's period were tried. The film is a bulk cell with no surfaces, which can stretch and shear out of its plane. Its strain is counted from the stress-free cell's lattice in the same functional, made cubic at its own volume, and is positive in tension. Force constants are by central differences: along all 57 directions in PBEsol, and along the soft and polar ones (13 in r²SCAN+rVV10 and 17 in the LDA) in the others, with PBEsol's between the rest. Optical permittivities and Born charges are by perturbation theory, which VASP doesn't have for meta-GGAs. So each permittivity that is labelled r²SCAN+rVV10 has that functional's structure and forces, but PBEsol's optical part and Born charges on that structure. For fields of 1 MV/cm, the atoms are relaxed at fixed strain under the field's forces on their zero-field Born charges, with the symmetry that the field leaves. Gaps are on a finer mesh through Γ. A hybrid's is for the r²SCAN+rVV10 structure, as PBEsol's gap there plus the hybrid's change from it on a coarse mesh. The dielectric-dependent hybrid is PBE0 with its share of exact exchange set to 1 over PBEsol's mean optical permittivity there.", "definitions": "Permittivities are relative and at fixed strain, for one domain with classical ions at 0 K, and have no part from moving walls, hopping defects or carriers. a, b and c are the conventional axes of the ideal perovskite structure, as this cell deforms them. Where it shears them, values along a, b and c are along the three perpendicular directions that lie nearest to them. A mean is a third of the trace. A numerical range is for every force constant being 0.1 eV/Å² stiffer or softer, and a permittivity is given as over a value where a direction that carries a dipole is too flat to resolve. The permittivity between two fields is the change in electric displacement over the change in field, each applied to the relaxed cell. An axis's soft mode is the lowest transverse vibration that gives at least a tenth of the ions' permittivity along it, or else the one that gives most. Where several give about a tenth, a slight change in the forces can change which that is. Even with no strain, a film's plane can split equal vibrations, and so their share. A negative frequency is an imaginary one. A polar distortion is one that allows a polarisation which the ions on their ideal sites wouldn't, and may be only a dopant's off-centring. Shifts are from the nearest ideal sites, less the anions' mean shift. Their polarisation has no part from the electrons, and includes that of the atoms that move around a dopant or vacancy, which isn't ferroelectricity. Space groups hold within 0.012 Å, and coordinations are Hoppe's effective ones. A cell's framework is the bonds of the cations on Ti's sites, up to 1.3 times each one's mean length. The cell counts as its phase while it keeps most of the ideal framework's bonds, gains few others, and keeps roughly its shape, so it may be tilted, distorted, or rebuilt around a dopant.", "known_errors": ["Against measurements, where the first method is judged by marks that were set beforehand. In these checks alone, a cell with any polar distortion counts as having a 1/ε of 0, since none of the measured crystals is ferroelectric.", "1/ε of titanates and KTaO₃ at room temperature, in r²SCAN+rVV10, PBEsol and the LDA: 5 values are off by a mean 46%, 61% and 32%, or with signs −43%, −61% and −12% (mark 20%). That misses. Scored again afterwards, with each polar cell's own permittivity: 5 values are off by a mean 36%, 42% and 32%, or with signs −33%, −41% and −12%.", "1/ε of rutile, titanates and BaZrO₃ under 50 K, in r²SCAN+rVV10, PBEsol and the LDA: 6 values are off by a mean 32%, 49% and 31%, or with signs −27%, −49% and −2.7% (mark 20%). That misses.", "1/ε between undoped oxides or their axes, in r²SCAN+rVV10, PBEsol and the LDA: 20 changes are off by 23%, 24% and 26% of their mean size (mark 50%); the sign is right in 20, 20 and 20 of 20 (mark 80%). That passes. Scored again afterwards, with each polar cell's own permittivity: 20 changes are off by 24%, 26% and 26% of their mean size; the sign is right in 20, 19 and 20 of 20.", "1/ε with doping or alloying, in rutile, perovskites and MgO, where Al in rutile has only a sign, in r²SCAN+rVV10, PBEsol and the LDA: 7 changes are off by 132%, 122% and 136% of their mean size (mark 50%); the sign is right in 8, 5 and 7 of 10 (mark 80%). That misses. Scored again afterwards, with each polar cell's own permittivity: 7 changes are off by 62%, 72% and 63% of their mean size; the sign is right in 8, 6 and 7 of 10.", "Whether a crystal, alloy or strained film is ferroelectric when cold, in r²SCAN+rVV10, PBEsol and the LDA: it's right in 17, 15 and 17 of 19 (mark 80%). That passes.", "Anatase's soft mode under strain, with no measurement on strained rutile, in r²SCAN+rVV10, PBEsol and the LDA: 3 changes are off by 113%, 121% and 62% of their mean size (mark 50%); the sign is right in 3, 3 and 3 of 3 (mark 100%). That misses.", "SrTiO₃'s permittivity between ±1 MV/cm at room temperature, from a fit that is probably extrapolated, and which of two directions in rutile a field lowers more, in r²SCAN+rVV10, PBEsol and the LDA: 1 value is off by 39%, 54% and 17%, or with signs 39%, 54% and 17% (mark 30%); the sign is right in 1, 1 and 1 of 1 (mark 100%). That misses.", "Undoped oxides' soft modes at room temperature, in r²SCAN+rVV10, PBEsol and the LDA: 11 values are off by a mean 17%, 27% and 15%, or with signs −14%, −27% and −9% (mark 15%). That misses.", "Lattice constants from rutile to RuO₂, IrO₂ and SnO₂, in r²SCAN+rVV10, PBEsol and the LDA: 6 changes are off by 10%, 17% and 16% of their mean size (mark 20%); the sign is right in 6, 6 and 6 of 6 (mark 100%). That passes.", "Undoped oxides' lattice constants at room temperature, in r²SCAN+rVV10, PBEsol and the LDA: 12 values are off by a mean 0.2%, 0.3% and 1.2%, or with signs −0.2%, −0.3% and −1.2% (mark 0.5%). That passes.", "Undoped oxides' optical permittivity, which for the first method is PBEsol's on its structure, in r²SCAN+rVV10, PBEsol and the LDA: 7 values are off by a mean 15%, 16% and 15%, or with signs 15%, 16% and 15% (mark 10%). That misses.", "Undoped oxides' gaps, mostly optical ones, in HSE06, the dielectric-dependent hybrid, r²SCAN+rVV10, PBEsol and the LDA: 18 values are off by a mean 8%, 6%, 29%, 42% and 40%, or with signs −2.6%, 3.0%, −29%, −42% and −40% (mark 10%); 11 changes are off by 38%, 20%, 38%, 48% and 43% of their mean size (mark 50%); the sign is right in 10, 11, 10, 9 and 10 of 11 (mark 80%). That passes.", "Undoped SrTiO₃ is slightly ferroelectric here in r²SCAN+rVV10 and PBEsol, but not in the LDA, so a change that undoes this can raise its permittivity. The real crystal isn't polar even when cold, because of its ions' quantum motion, which is left out here.", "A ferroelectric cell's permittivity is that of one frozen domain. So a dopant or strain that makes it more polar can lower it here, and yet raise it at room temperature, by bringing the Curie point nearer. No such permittivity has a check against measurements.", "A finer k-mesh moved a soft mode's force constant by up to 0.1 eV/Å² in rutile, anatase and SrTiO₃, which is about 3% of a permittivity of 100, and 30% of one of 1,000. Equivalent axes can differ by as much. Four cases were repeated whole on finer meshes, which moved their gaps by under 1%.", "In the first 63 repeats in Quantum ESPRESSO, with other potentials, PBEsol's 1/ε differed by a median 3%. Soft crystals differed more: KTaO₃'s permittivity was about 330 here and 2,500 there, and BaO's 109 and 75.", "A doped cell is one arrangement, and not an average over them. So the arrangement, and the cell's shape, can decide the sign of a change, and of a trend with the share.", "The learned potential slightly favours polar forms. Of the first 135 cells that were searched again from another seed, two ended lower, by 1 and 4 meV per formula unit. "], "doubts": ["Some of these results are doubtful; see the notes after them."], "static_permittivity_normal_to_the_film": {"r²SCAN+rVV10": 64.2, "PBEsol": 75.3, "LDA": 97.4}, "static_permittivity_along_a_b_c": {"r²SCAN+rVV10": [69.1, 70.0, 44.6], "PBEsol": [84.5, 74.4, 46.8], "LDA": [103, 99.1, 49.7]}, "mean_static_permittivity": {"r²SCAN+rVV10": 61.2, "PBEsol": 68.6, "LDA": 83.9}, "principal_static_permittivities": {"r²SCAN+rVV10": [42.0, 64.7, 77.0], "PBEsol": [44.7, 69.1, 92.0], "LDA": [47.2, 87.6, 117]}, "optical_permittivity_along_a_b_c": {"PBEsol on the r²SCAN+rVV10 structure": [5.44, 5.48, 5.37], "PBEsol": [5.42, 5.46, 5.34], "LDA": [5.57, 5.6, 5.48]}, "normal to the film": {"static_permittivity's_numerical_range": {"r²SCAN+rVV10": [60.6, 72.7], "PBEsol": [67.6, "no upper bound"], "LDA": [88.5, 119]}, "permittivity_between_fields_of_±1_MV_per_cm": {"r²SCAN+rVV10": 67.0, "PBEsol": 77.4, "LDA": 185}, "polarisation_gained_in_each_field_uC_per_cm2": {"r²SCAN+rVV10": [5.91, 5.78], "PBEsol": [7.13, 6.41], "LDA": [16.19, 16.31]}, "energy_stored_in_each_field_J_per_cm3": {"r²SCAN+rVV10": [3.07, 2.94], "PBEsol": [3.65, 3.19], "LDA": [5.35, 6.34]}}, "soft_mode_along_a_b_c_per_cm": {"r²SCAN+rVV10": [51, 152, 159], "PBEsol": [40, 148, 151], "LDA": [52, 93, 156]}, "its_share_of_the_ions'_permittivity": {"r²SCAN+rVV10": [0.15, 0.2, 0.22], "PBEsol": [0.27, 0.14, 0.22], "LDA": [0.2, 0.11, 0.19]}, "the_cell's_lowest_and_highest_optical_vibration_per_cm": {"PBEsol": [40, 803]}, "gap_eV": {"r²SCAN+rVV10": 2.86, "PBEsol": 2.52, "LDA": 2.31, "HSE06": 4.0, "dielectric-dependent hybrid": 4.14}, "dielectric-dependent_hybrid's_share_of_exact_exchange": 0.184, "space_group": {"r²SCAN+rVV10": "P1, with a polar distortion", "PBEsol": "P1, with a polar distortion", "LDA": "P1, with a polar distortion"}, "a_b_c_A": {"r²SCAN+rVV10": [3.973, 3.977, 3.999], "PBEsol": [3.966, 3.972, 3.995], "LDA": [3.926, 3.929, 3.955]}, "angles_deg": {"r²SCAN+rVV10": [91.0, 91.1, 91.4], "PBEsol": [91.1, 91.2, 91.5], "LDA": [91.1, 91.2, 91.6]}, "volume_per_formula_unit_A3": {"r²SCAN+rVV10": 63.16, "PBEsol": 62.9, "LDA": 60.98}, "mean_polar_shift_of_Ti_along_a_b_c_A": {"r²SCAN+rVV10": [-0.069, 0.066, 0.092], "PBEsol": [-0.072, 0.071, 0.099], "LDA": [-0.05, 0.052, 0.085]}, "polarisation_of_the_ions'_shifts_by_formal_charges_uC_per_cm2": {"r²SCAN+rVV10": 15.4, "PBEsol": 16.6, "LDA": 13.3}, "mean_angle_at_the_anions_that_join_octahedra_deg": {"r²SCAN+rVV10": 167.2, "PBEsol": 165.9, "LDA": 165.4}, "as_a_film": {"normal_along_a_b_c": [0.58, 0.58, 0.57], "mean_stress_in_the_plane_GPa": {"r²SCAN+rVV10": 5.9, "PBEsol": 5.6, "LDA": 6.1}, "energy_over_the_stress-free_cell_meV_per_formula_unit": {"r²SCAN+rVV10": 46.7, "PBEsol": 43.5, "LDA": 45.5}}, "what_explains_them_in_r²SCAN+rVV10": {"by_element": {"Sr": {"mean_bond_A": 2.76, "shortest_bond_A": 2.568, "coordination": 10.7, "largest_shift_A": 0.13, "mean_PBEsol_born_charge_along_a_b_c_e": [2.52, 2.53, 2.57]}, "Hf": {"mean_bond_A": 2.07, "shortest_bond_A": 2.057, "coordination": 6.0, "largest_shift_A": 0.04, "mean_PBEsol_born_charge_along_a_b_c_e": [6.4, 6.38, 6.42]}, "Ti": {"mean_bond_A": 1.951, "shortest_bond_A": 1.851, "coordination": 5.5, "largest_shift_A": 0.17, "mean_PBEsol_born_charge_along_a_b_c_e": [6.27, 6.34, 6.03]}, "O": {"largest_shift_A": 0.34, "mean_PBEsol_born_charge_along_a_b_c_e": [-2.94, -2.96, -2.9]}}, "framework's_bonds": {"ideal": 24, "lost": 0, "new": 0}, "valence_edge": {"over_the_mean_potential_at_the_oxygen_cores_eV": 121.97, "elements'_shares": {"O": 0.97}}, "conduction_edge": {"over_the_mean_potential_at_the_oxygen_cores_eV": 124.83, "elements'_shares": {"Ti": 0.89, "O": 0.09}}}, "changes": {"from": "perovskite SrTiO₃ with 1 Hf for Ti in 4 formula units, as a (111) film at 0% biaxial strain", "1000 over the static permittivity normal to the film": {"r²SCAN+rVV10": 6.0, "PBEsol": 0.5, "LDA": 4.4, "methods_agree_on_the_sign": "yes"}, "1000 over the mean static permittivity": {"r²SCAN+rVV10": 7.9, "PBEsol": 3.1, "LDA": 6.0, "methods_agree_on_the_sign": "yes"}, "the permittivity between fields of ±1 MV/cm normal to the film": {"r²SCAN+rVV10": -87.0, "PBEsol": -91.6, "LDA": 48.0, "methods_agree_on_the_sign": "no"}, "the gap, in eV": {"r²SCAN+rVV10": 0.29, "PBEsol": 0.25, "LDA": 0.2, "HSE06": 0.29, "dielectric-dependent hybrid": 0.34, "methods_agree_on_the_sign": "yes"}}, "second_code": {"method": "PBEsol in Quantum ESPRESSO 7.5, with PseudoDojo's norm-conserving potentials at 100 Ry, on VASP's PBEsol structure and k-points. It has its own optical permittivity, Born charges and forces, with the ions free only along VASP's responses to fields. A negative inverse means that this structure is unstable there.", "1000_over_each_principal_static_permittivity": {"VASP": [10.9, 14.5, 22.4], "Quantum ESPRESSO": [11.4, 14.1, 21.8]}, "mean_optical_permittivity": {"VASP": 5.41, "Quantum ESPRESSO": 5.35}, "its_pressure_less_VASP's_GPa": -0.8}, "r²SCAN+rVV10_structure": {"cell_A": [[3.922, 3.929, -0.052], [4.025, -4.025, 0.0], [0.103, 0.096, -7.997]], "fractional_positions": {"Sr": "0.9972 0.9935 0.4892; 0.0053 0.9933 0.0013; 0.4983 0.4977 0.4900; 0.5010 0.4926 0.0054", "Hf": "0.9988 0.4991 0.7498", "Ti": "0.0000 0.4822 0.2513; 0.4996 0.9973 0.7363; 0.4997 0.9849 0.2376", "O": "0.0059 0.5366 0.4936; 0.9948 0.4746 0.0098; 0.2188 0.2075 0.7403; 0.4978 0.9729 0.5038; 0.2589 0.2677 0.2645; 0.5063 0.0346 0.0088; 0.2912 0.7246 0.7721; 0.2428 0.7685 0.2359; 0.7050 0.2804 0.7352; 0.7785 0.7943 0.7642; 0.7605 0.2491 0.2711; 0.7395 0.7489 0.2399"}}, "notes_on_the_results": {"doubts": ["In PBEsol a vibration that carries a dipole is so soft that the static permittivity normal to the film is uncertain by more than 20%.", "The dopants have one of several orientations to the film, the same at every strain. In the stress-free cell, PBEsol's permittivity is 89.2 normal to this plane, and 89.2 to 104 over the planes that are equivalent without dopants or distortions.", "In the LDA a field of 1 MV/cm seems to switch the cell to another polarisation or form, which may even lie slightly lower, so the permittivity between the fields includes that jump, and may not be reversible.", "In r²SCAN+rVV10, PBEsol and the LDA the cell is polar, so its permittivity may be a frozen ferroelectric's, and far from that at room temperature."]}, "run_times": ["a search with the learned potential PET-MAD, 2 runs (20 atoms): 65 to 101 s each on 16 vCPUs (AMD EPYC, Intel Xeon).", "PBEsol permittivity and Born charges by perturbation theory in Quantum ESPRESSO (20 atoms): 3,026 s on 16 vCPUs (Intel Xeon).", "PBEsol forces on displaced atoms in Quantum ESPRESSO, 3 runs (20 atoms): 503 to 797 s each on 16 vCPUs (AMD EPYC, Intel Xeon)."]}